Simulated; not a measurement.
{"property": "core-level binding energies and their shifts (XPS)", "surface": "bare monoclinic HfO₂(-111)", "species": "NMe3 (trimethylamine), adsorbed whole. Its N is bonded to 1 Hf of the surface.", "structure_from": "r²SCAN+rVV10 in our DFT code relaxed it, after a search with a learned potential. It's the lowest structure found in which the adsorbate stays whole, and its reactions, which may lead lower, weren't searched for. In that functional it lies at -1.54 eV from the clean slab and the free adsorbate.", "series": ["Core levels after adsorption of ammonia and the methylamines on bare monoclinic HfO₂(-111), changing the number of methyl groups", "Core levels after adsorption of NMe3 on bare oxides, changing the oxide", "Core levels after adsorption of NMe3 on monoclinic HfO₂(-111), changing how the surface is ended"], "slab": "The slab was cut from the bulk crystal, with 3 trilayers, of which the lowest is held. Its back is bare and relaxed. Here its cell has 72 O, 36 Hf, 3 C, N and 9 H in all, on 1.31 nm², which makes 0.76 of the added species per nm².", "definition": "A binding energy is the energy that takes one electron out of that atom's core shell, with the other electrons relaxed and the nuclei held, as in the main line of an X-ray photoelectron spectrum (XPS). It counts from the clean face's vacuum level, with the substrate's own lines held where they are on the clean face, as spectra are aligned in practice. A measured spectrum counts from the sample's Fermi level, and so lies several eV lower, so it's the distances between the lines here, the substrate's included, that compare with one. A shift is this line less the other, so that a positive one is a higher binding energy. Its initial-state part is the change in the depth of the shell's Kohn–Sham level without a hole, and its final-state part is the rest, which is negative where the hole is better screened. Satellites, multiplets and vibrations are left out.", "method": "Plane-wave PAW DFT in VASP 6.6.1, in r²SCAN, HSE06 and PBEsol, all on that one structure, with a cutoff of 450 eV, real-space projectors, Gaussian smearing of 0.05 eV, the Γ point, and the Coulomb kernel cut off across the vacuum. The PAW files are O, Hf_sv_GW, C, N_GW and H. Each energy is the difference of two self-consistent total energies, with and without the hole (ΔSCF). The hole is spherical and has no spin, and the rest of the core is frozen. The runs have no spin. The electron leaves the slab. Our own classical correction turns the thin slab, with a hole in every cell, into a thick solid with one hole. It treats the hole as a charge in a layered dielectric (after Komsa and Pasquarello, Phys. Rev. Lett. 110, 095505, 2013), whose permittivity is the slab's own answer to a field in r²SCAN. With a hole the bands' fillings are held, with few or no empty bands, so VASP's warnings of too few bands and of their order are expected. The energy is minimised until a step gains under 3 meV, or for at most 16 steps (twice, if those still gain over 30), in PBEsol from the ground state's orbitals, and then in each other functional from the last one's. That aims at the state which grows out of the ground state, though where the hole pulls an empty level down, electrons can drift into it. Charges are Bader's, from critic2, and count the hole's own. They're only a rough guide to a shift, since a hole makes its atom's basin swell, and the border between two atoms of one element moves easily. So a species' gain of Bader electrons overstates what the hole draws from the slab, most of all where its atom is bonded to the surface. A bond here is a distance within about 0.4 Å of the sum of two covalent radii.", "scale": "The calculation gives only differences, so each functional is made to match one measured line of each element, which no shift depends on: N 1s at 405.52 eV in NH3 gas (as given by Jana and Herbert, 2023); C 1s at 290.84 eV in CH4 gas (as given by Wang and Chong, 2025); Hf 4f7/2 at 14.2 eV from the Fermi level in hafnium (as given by the X-Ray Data Booklet), with HSE06 made to match r²SCAN on HfCl4 gas instead; O 1s at 539.9 eV in H2O gas (as given by Ozaki et al., 2016). ", "known_errors": "Our lab check was on OH, water and small molecules on oxides, half of them on TiO₂. r²SCAN missed 14 measured shifts between two lines of one element in one sample by 0.30 eV on average, or 11% of their mean size (HSE06 by 0.31 eV and PBEsol by 0.29 eV), and by 1.1 at most, and had the right sign in 14 of the 14 of 0.2 eV or more. It missed 4 distances between lines of unlike elements by 0.34 eV on average, or 0.16% (HSE06 by 0.26 eV and PBEsol by 0.53 eV), and by 0.5 at most. That met our own marks. It had no case like this one, with such a species on this sort of substrate, so these values' errors may be larger. A transition metal's own line in a compound is less sure: r²SCAN missed 6 measured shifts of Ti, Cr, Fe and Co between gases by 0.45 eV on average, or 18% (HSE06 by 0.30 eV). The scale of Hf is set in a metallic crystal, and carries over to other materials less well. On such scales r²SCAN's binding energies of gases were off from measurements by -0.1 to +0.1 eV for Sn, -1.2 to -0.3 eV for Ti, -1.1 to -0.3 eV for Cr, +0.3 to +0.4 eV for Fe and +0.2 to +0.9 eV for Co (at most 0.3%), and no other element was tested. A distance between such a line and another element's has that error too, and shifts between like compounds should be surer. On the molecules by which we chose the PAW files, r²SCAN's shifts differed on average from those of all-electron PySCF, whose whole core relaxes, by 0.04 eV for N (1%; 8 molecules; 0.02 eV in the final-state part alone), 0.05 eV for C (1%; 10 molecules; 0.03 eV in the final-state part alone), 0.04 eV for Hf (2%; 3 molecules; 0.25 eV in the final-state part alone) and 0.03 eV for O (2%; 8 molecules; 0.05 eV in the final-state part alone). In tests on a few insulators and semiconductors, a line moved by 0.03 eV on average and 0.16 at most with the holes twice as far apart, at the same coverage (21 holes, in PBEsol); by 0.03 eV on average and 0.10 at most with a thicker slab (9 holes, in PBEsol); by 0.01 eV on average and 0.08 at most with a finer k-mesh (15 holes, in PBEsol); by 0.03 eV on average and 0.13 at most with a cutoff of 600 eV and exact projectors (9 holes, in r²SCAN). Between our thin slabs of one compound, the distance of the substrate's own lines from each other varies by up to about 0.4 eV (0.7 in SrTiO₃). No shift of a surface species from a free molecule was checked against measurements, and such a one also has the error of the face's vacuum level. The lines are for this coverage, and include the field of the species in the other cells. In three PBEsol tests outside metals, a quarter of the coverage moved a line by 0.14 to 0.37 eV, or 14 to 27% of the species' change to the vacuum level. A line also depends on its structure: bonds 0.02 Å shorter moved one molecule's Hf 4f by 0.22 eV.", "substrate": {"about": "Its own lines are of a hole on one atom near the clean slab's middle, which is only 4 Å under its outermost atoms, moved by their initial-state shifts to the mean of that element's atoms there.", "binding_energy_eV": {"Hf 4f7/2": {"r²SCAN": 21.57, "HSE06": 21.54, "PBEsol": 21.24}, "O 1s": {"r²SCAN": 535.48, "HSE06": 535.48, "PBEsol": 535.65}}, "standard_deviation_of_those_atoms'_levels_in_r²SCAN_eV": {"Hf": 0.1, "O": 0.33}, "electronic_permittivity_in_the_slab's_middle_in_r²SCAN": 4.5, "change_of_the_vacuum_level_from_the_clean_face's_in_r²SCAN_eV": -0.73}, "lines": [{"line": "N 1s", "atom": "N1", "which_is": "N in NMe3, bonded to 3 C, and to Hf of the surface", "atoms_like_it_with_itself": 1, "bond_lengths_ang": {"C": [1.48, 1.48, 1.48], "surface Hf": [2.49]}, "height_over_the_clean_face's_outermost_heavy_atom_ang": 1.2, "binding_energy_eV": {"r²SCAN": 405.53, "HSE06": 405.59, "PBEsol": 405.64}, "shifts": [{"from": "free NMe3's N bonded to 3 C", "eV": {"r²SCAN": 0.78, "HSE06": 0.81, "PBEsol": 0.73}, "initial-state_part_in_r²SCAN_eV": 2.37, "final-state_part_in_r²SCAN_eV": -1.59}], "in_r²SCAN": {"bader_charge_without_and_with_the_hole_e": [-1.14, -1.15], "species'_gain_of_bader_electrons_with_the_hole": 0.17, "correction_for_the_hole's_images_already_included_eV": 2.57}}, {"line": "C 1s", "atom": "C2", "which_is": "C in NMe3, bonded to 3 H and N", "atoms_like_it_with_itself": 3, "bond_lengths_ang": {"H": [1.09, 1.09, 1.1], "N": [1.48]}, "height_over_the_clean_face's_outermost_heavy_atom_ang": 1.7, "binding_energy_eV": {"r²SCAN": 291.26, "HSE06": 291.3, "PBEsol": 291.19}, "shifts": [{"from": "free NMe3's C bonded to 3 H and N", "eV": {"r²SCAN": -0.01, "HSE06": 0.01, "PBEsol": -0.09}, "initial-state_part_in_r²SCAN_eV": 1.37, "final-state_part_in_r²SCAN_eV": -1.38}], "in_r²SCAN": {"bader_charge_without_and_with_the_hole_e": [0.26, -0.82], "species'_gain_of_bader_electrons_with_the_hole": 0.14, "range_of_the_like_atoms'_initial-state_shifts_from_this_one_eV": [-0.32, 0.0], "correction_for_the_hole's_images_already_included_eV": 2.63}}, {"line": "Hf 4f7/2", "atom": "Hf3", "which_is": "surface Hf bonded to 6 O, and to N of the species", "atoms_like_it_with_itself": 1, "bond_lengths_ang": {"O": [2.06, 2.11, 2.13, 2.14, 2.14, 2.22], "species N": [2.49]}, "height_over_the_clean_face's_outermost_heavy_atom_ang": -1.3, "binding_energy_eV": {"r²SCAN": 21.63, "HSE06": 21.62, "PBEsol": 21.29}, "shifts": [{"from": "the substrate's own line", "eV": {"r²SCAN": 0.06, "HSE06": 0.08, "PBEsol": 0.05}, "initial-state_part_in_r²SCAN_eV": 0.02, "final-state_part_in_r²SCAN_eV": 0.04}], "in_r²SCAN": {"bader_charge_without_and_with_the_hole_e": [2.62, 2.75], "correction_for_the_hole's_images_already_included_eV": 2.24}}], "agreement_of_the_functionals": {"shifts_whose_sign_they_agree_on": 1, "shifts_whose_sign_they_disagree_on": 0, "other_shifts_within_0.1_eV_of_zero_in_one_or_more": 2, "their_mean_span": "0.07 eV, or 26% of the shifts' mean size"}, "clean_face's_top_atoms'_binding_energies_in_r²SCAN_eV": ["Hf bonded to 6 O, 1.4 Å deep: 21.67", "Hf bonded to 7 O, 1.4 Å deep: 21.33"], "structure": {"about": "In Å, with z along the outward normal. The atoms with lines are numbered, and the rest of the species and the slab's nearest atoms follow.", "cell_ang": [[11.87, 0.0, 0.0], [-4.945, 11.033, 0.0], [0.0, 0.0, 22.0]], "atoms": ["N1 0.00 0.00 0.00", "C2 1.06 0.86 0.57", "Hf3 0.19 -0.37 -2.46", "C -1.29 0.57 0.42", "C 0.13 -1.35 0.60", "H -1.40 1.58 0.01", "H -2.11 -0.08 0.09", "H -1.34 0.64 1.51", "H 2.03 0.42 0.35", "H 0.96 0.91 1.66", "H 0.98 1.87 0.17", "H -0.60 -2.03 0.16", "H -0.02 -1.29 1.68", "H 1.14 -1.72 0.40", "O -1.77 -0.93 -2.19", "O 1.39 1.17 -3.27", "O 0.59 -2.37 -3.06", "O -0.99 1.43 -2.43", "O 2.15 -0.83 -1.76", "O -1.51 -3.45 -1.16", "O -0.21 -0.47 -4.64", "O 2.11 3.00 -1.62", "O -0.84 3.84 -1.16", "O -4.17 -0.71 -1.59", "Hf -2.98 0.83 -2.36", "Hf 3.27 1.09 -2.08", "O -3.56 2.90 -1.71", "Hf 0.25 3.07 -2.63", "O 4.78 0.22 -1.15", "Hf 2.65 -2.84 -2.32", "O 1.44 -4.38 -1.59", "Hf -3.03 -2.59 -2.09", "Hf 0.92 -2.29 -5.16", "Hf 1.09 1.12 -5.41", "O 2.22 -0.72 -5.34", "Hf -0.41 -4.28 -2.58"]}, "run_times": ["the ground state of a slab in VASP, in PBEsol and then r²SCAN and then HSE06, with its answer to a field (121 atoms): 2,594 s on 16 vCPUs (Intel Xeon).", "a core hole of a slab in VASP, in PBEsol and then r²SCAN and then HSE06, 3 runs (121 atoms): 1,454 to 2,423 s each on 16 vCPUs (AMD EPYC)."]}